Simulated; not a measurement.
{"formula": "PbFeGe3O7(OH)2·H2O", "space_group": "P2_1/m", "property": "a calculation that gave no result", "of": {"calculation": "Bader's analysis"}, "method": {"name": "Bader's analysis, for the crystal as relaxed in r²SCAN+U (U = 2.5 eV on Fe)", "program": "dft"}, "notes": ["The remaining notes are on the crystal's structure and ground state.", "In our tests on oxides, the gap in r²SCAN with a U missed measured ones by 0.5 eV on average, and was about as often too wide as too narrow.", "With spin–orbit coupling a gap in r²SCAN+U is usually too narrow, so it needn't be nearer the real one than the gap without.", "r²SCAN+U can choose the wrong magnetic order, or give one to a crystal that really has none."], "caution": "The crystal's structure or ground state is in some doubt; see the notes after the results.", "structure": {"cell": {"a": 5.414, "b": 13.59, "c": 5.91, "beta": 111.95}, "sites": [["Pb", "2e", 0.3234, 0.25, 0.149], ["Fe", "2a", 0, 0, 0], ["Ge", "2d", 0.5, 0, 0.5], ["Ge", "4f", 0.0023, 0.629, 0.4639], ["O", "2e", 0.0735, 0.25, 0.4739], ["O", "2e", 0.6834, 0.25, 0.9559], ["O", "4f", 0.1387, 0.1129, 0.8514], ["O", "4f", 0.1596, 0.0616, 0.3749], ["O", "4f", 0.3469, 0.6111, 0.5999], ["O", "4f", 0.3965, 0.5565, 0.1893], ["H", "4f", 0.3457, 0.6906, 0.1447], ["H", "4f", 0.4552, 0.0601, 0.867]], "relaxed_in": "r²SCAN+U (U = 2.5 eV on Fe)", "starting_structure": "a measured one from the Crystallography Open Database"}, "ground_state": {"method": "r²SCAN+U", "program": "dft", "energy_above_hull_meV_per_atom": 0, "magnetic_order": "antiferromagnetic"}, "notes_on_the_results": {"notes": ["The DFT code has no result, since this run didn't finish.", "The remaining notes are on the crystal's structure and ground state.", "The ground state's band edges weren't searched for again with spin–orbit coupling, so its gap with that may be too wide."]}, "run_times": {"this_calculation": ["r²SCAN+U single point with Bader charges, stopped by an error, 2 runs (76 atoms, 48 k-points, spin-polarised): 7.5 to 8.0 min each on 16 vCPUs (AMD EPYC).", "r²SCAN+U single point with Bader charges, stopped by an error (76 atoms, 48 k-points, spin-polarised): 12 min on 32 vCPUs (AMD EPYC).", "Together these used 11 vCPU-hours."]}}